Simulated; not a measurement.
{"formula": "In3O3(PO4)", "space_group": "R3m", "property": "lattice thermal conductivity", "of": {"temperature_K": 300}, "method": {"name": "the phonons' Boltzmann equation with three-phonon, four-phonon and isotope scattering, and wave-like tunnelling between branches, on forces from r²SCAN", "program": "The DFT code, phono3py 4.13 and FourPhonon 1.3, with our own scripts for the force constants", "known_error": "In our tests near 300 K, some in PBEsol, crystals that were too anharmonic for this method or had imaginary modes came out at 0.3 to 4 times the measured value."}, "notes": ["The crystal is taken as perfectly ordered, and any mixing of its elements on one kind of site, as in a solid solution, would usually lower the conductivity, and greatly if their masses differ widely.", "An element's sites are numbered in the order in which the structure lists them.", "Wavevectors q are in the reciprocal axes of the conventional cell.", "The remaining notes are on the crystal's structure and ground state.", "The gap in r²SCAN is typically 20 to 30% too narrow, by our tests."], "caution": "Some of these results are doubtful; see the notes after them.", "structure": {"cell": {"a": 8.446, "c": 7.427}, "sites": [["In", "9b", 0.135, 0.865, 0], ["P", "3a", 0, 0, 0.6033], ["O", "3a", 0, 0, 0.8164], ["O", "9b", 0.2089, 0.7911, 0.772], ["O", "9b", 0.2329, 0.7671, 0.2102]], "relaxed_in": "r²SCAN", "starting_structure": "a calculated one from the Alexandria database"}, "values": {"conductivity_W_per_m_K": null}, "ground_state": {"method": "r²SCAN", "program": "dft", "energy_above_hull_meV_per_atom": 70, "magnetic_order": "none"}, "notes_on_the_results": {"notes": ["The conductivity isn't settled, since the calculation gives its phonons a mean width of 9.2% of their frequencies, which is too wide for the method, whose limit is 8%. That width may be the method's error, since the crystal has stiff bonds, with phonons up to 1104 cm⁻¹, and where such bonds swing, as in a molecular ion, this method can overstate four-phonon scattering. Without four-phonon scattering, whose calculated rates are unsure once they are so high, the mean width would be 4.6%. The fitted force constants give no imaginary phonon.", "The solution itself came to 1.27 W/(m K), as a mean over directions. That and the figures below may be far off, and count as no values. In our tests, crystals that were too anharmonic mostly came out at 0.4 to 0.9 times their measured conductivities, but CuI at 4 times. The force constants were fitted to the forces in 128 randomly displaced supercells, with Born charges found by perturbation theory with r²SCAN.", "By direction, the solution came to 1.34 W/(m K) in the plane of a and b, and 1.14 along c.", "The heat capacity is 2.15 MJ/(m³ K). In displacements as large as classical thermal motion's, the cubic forces are 15% of the harmonic ones. The strongest bonds set that figure, which says little of a loosely held atom. Over all the modes, most of which carry little heat, the phonons' widths are on average 9.2% of their frequencies, and would be 4.6% without four-phonon scattering. Four-phonon collisions make 41% of the scattering of those that carry the heat.", "Half of the heat is carried by phonons below 57 cm⁻¹, and nine tenths below 192, in a spectrum that reaches 1104 and whose widest gap runs from 725 to 896. Half is carried by free paths of over 2.4 nm, in modes that hold 3.3% of the heat capacity. Half is carried by phonons that are faster than 2.5 km/s, and half by those that live longer than 0.90 ps. These medians follow whichever modes still carry the heat, so more scattering can raise them.", "By frequency, in steps of 50 cm⁻¹ from zero, the shares of the heat are 39, 36, 8, 7, 3 and 3%, with 4% above 300. By branch, counted from the lowest at each wavevector, the first 6 carry 20, 33, 9, 10, 3 and 2%, and the other 27 together 22%.", "These are the 8 modes with the largest shares of the heat on this mesh of 1,029 wavevectors, each with its number of equivalent wavevectors, its frequency, speed and lifetime, and their joint share: branch 2 at q = (1/7, 0, 0), ×6, 19 cm⁻¹, 3.5 km/s, 6.6 ps, 2.7%; branch 2 at q = (2/7, 1/7, 1/7), ×12, 50 cm⁻¹, 3.6 km/s, 2.6 ps, 1.5%; branch 4 at q = (0, 0, 1/7), ×2, 42 cm⁻¹, 6.4 km/s, 2.7 ps, 1.4%; branch 2 at q = (0, 2/7, 1/7), ×6, 32 cm⁻¹, 2.5 km/s, 8.9 ps, 1.3%; branch 2 at q = (2/7, 0, 0), ×6, 39 cm⁻¹, 3.4 km/s, 4.4 ps, 1.2%; branch 4 at q = (1/7, 0, 1/7), ×6, 54 cm⁻¹, 5.8 km/s, 1.2 ps, 1.2%; branch 2 at q = (1/7, 2/7, 1/7), ×12, 43 cm⁻¹, 2.7 km/s, 3.8 ps, 1.2%; branch 1 at q = (1/7, 2/7, 1/7), ×12, 36 cm⁻¹, 3.5 km/s, 2.2 ps, 1.1%. The modes nearest Γ also stand for the longer waves that the mesh misses, so their shares, and those of the lowest frequencies, depend on the mesh. The four-phonon rates are sampled at random, so the lifetime and share of a mode that is scattered mostly that way can be far off.", "It would be 80% higher without four-phonon scattering, the same with one isotope of each element, and 1% lower by relaxation times, which treat every collision as resisting the flow. Tunnelling between modes gives 34% of it, or 0.44 W/(m K), which is left out of the shares of the heat above. Our own correction for the longest sound waves, which phono3py's mesh samples poorly, gives 4% of the conductivity. In grains of 100 nm, whose walls scatter every phonon, it is 1.23 W/(m K), or 97% as much. That includes 0.44 W/(m K) of tunnelling, which was calculated again with the walls' scattering added to the modes' widths. Of the heat in those grains, tunnelling aside, half is carried below 58 cm⁻¹ and nine tenths below 199, and the lowest three branches carry 61%. With tunnelling, the conductivity within such a grain is 1.30 W/(m K) along a, 1.30 along b and 1.09 along c. Tunnelling isn't calculated again for the mean values without four-phonon scattering and with one isotope of each element, but is held at 0.44 W/(m K).", "By the fitted force constants, the lowest optical mode at Γ is 22 cm⁻¹, moving the atoms mostly perpendicular to c, with 53% of its kinetic energy on O (48% on O3) and 47% on In; and the lowest mode of the waves that double the cell, at q = (1/2, 0, 1/2), is 22 cm⁻¹, moving the atoms mostly perpendicular to c, with 54% of its kinetic energy on O (45% on O3), 35% on In and 11% on P. Under 40 cm⁻¹ the fit can be off by tens of cm⁻¹, and can hide a weak instability. A mode can be low because its atoms are heavy, so these shares needn't show which atom is held most loosely.", "At 300 K its phonons are strongly damped. Heat then also shifts their frequencies, which is left out, and can change the value by a third or more. The widths and the four-phonon share may be too high, and the conductivity too low, since the crystal has stiff bonds, with phonons up to 1104 cm⁻¹, and where such bonds swing, as in a molecular ion, this method can overstate four-phonon scattering.", "A separate calculation of its harmonic spectrum, by frozen waves, found no imaginary mode at its own wavevectors."]}, "run_times": {"this_property": ["Drawing of randomly displaced supercells: 2 s on 4 vCPUs (AMD EPYC).", "r²SCAN single point, 26 runs: from 5 s (55 atoms, 9 k-points) to 21 s (55 atoms, 12 k-points) on 16 vCPUs, summing to 4.8 min.", "r²SCAN single point, 106 runs: from 15 s (33 atoms, 2×2×2 k-mesh) to 47 s (55 atoms, 6 k-points) on 4 vCPUs (Intel Xeon), summing to 50 min.", "r²SCAN DFPT permittivity and Born charges with their ground state (11 atoms, 100 k-points, further k-points of its own for the field's response): 28 s on 16 vCPUs (Intel Xeon).", "phono3py and FourPhonon, phonon Boltzmann transport with three-phonon scattering and randomly sampled four-phonon processes, after a fit of force constants to given forces (11 atoms, 1,029 three-phonon q-points): 3.1 min on 16 vCPUs (AMD EPYC).", "Together these used 5.6 vCPU-hours."]}}